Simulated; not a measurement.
{"formula": "Ga5As3S3", "space_group": "Pmm2", "property": "point defect", "of": {"defect": "As on Ga's site", "site": ["Ga", "1a", 0, 0, 0]}, "method": {"name": "HSE06 supercell at one k-point, with the atoms held where r²SCAN left them after a search in PBEsol, and corrected for its size", "program": "VASP 6.6.1, with our DFT code for the band gap and the permittivities, and pydefect 0.10.1 for the correction"}, "notes": ["Charges from +2 to 0 were calculated, in a supercell of 55 atoms whose images lie 9.6 Å apart. There, at one mean-value k-point, away from Γ, VASP relaxed twelve defect structures with PBEsol, and then, with r²SCAN, the best at each charge that the defect held. A relaxation stops, often at its first step in the second functional, once it is predicted to gain under 4 meV more in the first or 8 meV in the second, and that gain is counted. One that runs out of steps may have up to 50 meV left. The size correction (after Kumagai and Oba) uses a static permittivity of 10.2 to 12.7 by axis. Of three sites it is on the one that is lowest at a charge of +2, by 0.30 and 0.91 eV in PBEsol. Its other charges were started only there, and on another site its levels may differ.", "Only the nearest neighbours are listed, so longer bonds may be left out.", "The remaining notes are on the crystal's structure and ground state.", "The gap in r²SCAN is typically 20 to 30% too narrow, by our tests."], "caution": "Some of these results are doubtful; see the notes after them.", "structure": {"cell": {"a": 3.884, "b": 11.606, "c": 5.577}, "sites": [["Ga", "1a", 0, 0, 0], ["Ga", "2g", 0, 0.3454, 0.0274], ["Ga", "2h", 0.5, 0.1748, 0.5042], ["As", "1c", 0.5, 0, 0.2597], ["As", "2g", 0, 0.1767, 0.7627], ["S", "1b", 0, 0.5, 0.7964], ["S", "2h", 0.5, 0.3401, 0.2738]], "relaxed_in": "r²SCAN", "starting_structure": "a calculated one, made by putting other elements into a structure from the Materials Project or the Crystallography Open Database and relaxing it with the learned potential PET-OMat"}, "values": {"host_band_gap_eV": 1.71, "stable_charges": [2, 1, 0], "further_charges_may_be_stable": true, "transition_levels": [{"charges": "+2/+1", "above_valence_band_eV": 0.56, "below_conduction_band_eV": 1.15}, {"charges": "+1/0", "above_valence_band_eV": 1.02, "below_conduction_band_eV": 0.69}]}, "ground_state": {"method": "r²SCAN", "program": "our DFT code", "energy_above_hull_meV_per_atom": 20, "magnetic_order": "none"}, "notes_on_the_results": {"notes": ["VASP then ran HSE06 on three of the defect's structures and on the perfect cell, with the atoms held. Those are the states that were stable in r²SCAN or might become so, and the hybrid hasn't tested any other charge. The valence-band top is the perfect cell's highest level, moved by r²SCAN's step from its k-point to the true top, and the gap of 1.7 eV is HSE06's by our DFT code.", "As the Fermi level rises through the gap, the defect's charge goes from +2 to +1, then 0. (+2/+1) lies 0.56 eV above the valence-band top and 1.15 eV below the conduction-band bottom. (+1/0) lies 1.02 eV above the valence-band top and 0.69 eV below the conduction-band bottom. No negative state was found to be stable in the gap.", "Counting from the valence-band top, the study from r²SCAN's energies, in the same gap, has (+2/+1) at 0.38 eV; (+1/0) at 0.87 eV.", "At a charge of +2, it has 4 As at 2.44 to 2.48 Å, where Ga had 4 As at 2.43 Å. At a charge of +1, with one unpaired electron and 79% of the atoms' spin on five As, it has 4 As at 2.49 to 2.54 Å, where Ga had 4 As at 2.43 Å. At a charge of 0, it has 4 As at 2.55 to 2.61 Å, where Ga had 4 As at 2.43 Å.", "No run was made at a negative charge, since the search stops where PBEsol shows no level of the defect's own for more electrons, so such a state isn't ruled out."], "on_the_method": {"known_error": "This sort of defect wasn't checked systematically, but donors' levels deeper than 0.1 eV were 0.3 eV from measured ones on average, and anion vacancies' 0.5 eV."}}, "run_times": {"this_property": ["Our DFT code, r²SCAN single point (11 atoms, 32 k-points): 12 s on 4 vCPUs (Intel Xeon).", "Our DFT code, HSE06 single point with band energies (11 atoms, 64 k-points, bands at 4 k-points): 1.8 min on 16 vCPUs (AMD EPYC).", "Our DFT code, r²SCAN single point with band energies (11 atoms, 72 k-points, bands at 4 k-points): 20 s on 4 vCPUs (Intel Xeon).", "Our DFT code, r²SCAN DFPT Γ-point phonons, permittivity and Born charges with their ground state (11 atoms, 100 k-points, further k-points of its own for the field's response): 2.2 min on 16 vCPUs (Intel Xeon).", "pydefect, finite-size charge corrections, 11 runs: 1 to 3 s each on 4 vCPUs (AMD EPYC), summing to 24 s.", "Its runs, timed or not, include those on the perfect crystal, and the semilocal search for the defect's structures."]}}